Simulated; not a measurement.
{"series": "Core levels after adsorption of MoF6 on the metals, nitrides and oxides that meet in selective deposition", "what_changes": "the surface", "about": "These values are gathered from the members' own records, and the series may have further members that aren't given here. A pair of members is compared in the methods that have both. The methods disagree on it if two put it in opposite orders, each by more than any stated margin, and it's otherwise too close to tell if one is within that margin. Signs are counted likewise. A percentage is null where the mean size is within the margin. Agreement between methods doesn't show that they're right.", "quantities": [{"quantity": "Mo 3d5/2 binding energy from the Fermi level, in eV", "methods_and_checks": ["Plane-wave PAW DFT in VASP 6.6.1, as the difference of total energies with and without a core hole, corrected on a surface for the hole's periodic images. Each functional takes the same structure, which r²SCAN+rVV10 in our DFT code relaxed, mostly from a learned potential's proposal. Each element's binding energies are tied to one measured line, so the functionals' agreement on their size shows little, and it's their changes between members that test them. The runs have a frozen core, and on our test molecules r²SCAN's 2p shifts of Al, Si, P and S were on average 6 to 7% larger than all-electron PySCF's, by up to 0.6 eV, and some metals' were off by as large a share or more. A small shift whose initial- and final-state parts nearly cancel can be off by a larger one. A member with unlike atoms of an element gives the sort that its note names. Unless the quantity names an element, that atom can be of another element from one member to the next, as the one that binds comes first. Outside metals each face has its own zero, its vacuum level, so a change of binding energy between faces includes that of their potentials, and spectra wouldn't show it as it stands. Members can differ in their site and coverage, and their own records have the known errors."], "members": [{"member": "bare Cu(111)", "note": "3d5/2 of Mo in MoF6, bonded to 6 F; its own record has a doubt; its sort is unchecked against measurements", "r²SCAN": 229.99, "RPBE": 230.07, "PBEsol": 230.15}, {"member": "bare Co(0001)", "note": "3d5/2 of Mo in MoF6, bonded to 6 F; its own record has a doubt; its sort is unchecked against measurements", "r²SCAN": 229.88, "RPBE": 229.99, "PBEsol": 230.08}, {"member": "bare Ru(0001)", "note": "3d5/2 of Mo in MoF6, bonded to 6 F, and to Ru of the surface; its sort is unchecked against measurements", "r²SCAN": 230.41, "RPBE": 230.26, "PBEsol": 230.27}, {"member": "Ru(0001), with a quarter layer of O in hcp hollows (2×2)", "note": "3d5/2 of Mo in MoF6, bonded to 6 F, and to O of the surface; its own record has a doubt; its sort is unchecked against measurements", "r²SCAN": 230.82, "RPBE": 230.62, "PBEsol": 230.63}, {"member": "bare Mo(110)", "note": "3d5/2 of Mo in MoF6, bonded to 6 F; its own record has a doubt; its sort is unchecked against measurements", "r²SCAN": 229.88, "RPBE": 229.91, "PBEsol": 229.94}, {"member": "Mo(110), with half a layer of O in threefold hollows (2×1)", "note": "3d5/2 of Mo in MoF6, bonded to 6 F; its own record has a doubt; its sort is unchecked against measurements", "r²SCAN": 229.41, "RPBE": 229.53, "PBEsol": 229.6}, {"member": "bare W(110)", "note": "3d5/2 of Mo in MoF6, bonded to 6 F; its own record has a doubt; its sort is unchecked against measurements", "r²SCAN": 229.63, "RPBE": 229.65, "PBEsol": 229.72}, {"member": "bare TiN(100)", "note": "3d5/2 of Mo in MoF6, bonded to 6 F, and to N of the surface; its sort is unchecked against measurements", "r²SCAN": 230.12, "RPBE": 230.05, "PBEsol": 230.08}, {"member": "TiN(111), with a full layer of O in the places of the next N, and H on one O in three", "note": "3d5/2 of Mo in MoF6, bonded to 6 F, and to Ti of the surface; its own record has a doubt; its sort is unchecked against measurements", "r²SCAN": 229.49, "RPBE": 229.61, "PBEsol": 229.67}], "agreement": {"margin": 0.1, "all methods": {"on_each_member's_sign": {"agree": 9, "disagree": 0}, "on_each_pair's_order": {"agree": 30, "disagree": 0, "too_close_to_tell": 6}}, "RPBE against r²SCAN": {"on_each_member's_sign": {"agree": 9, "disagree": 0}, "on_each_pair's_order": {"agree": 30, "disagree": 0, "too_close_to_tell": 6}, "mean_difference": 0.00667, "mean_absolute_difference_as_percent_of_the_mean_size": 0.0, "mean_absolute_difference_in_changes_between_members_as_percent_of_their_mean_size": 26.4}, "PBEsol against r²SCAN": {"on_each_member's_sign": {"agree": 9, "disagree": 0}, "on_each_pair's_order": {"agree": 30, "disagree": 0, "too_close_to_tell": 6}, "mean_difference": 0.0567, "mean_absolute_difference_as_percent_of_the_mean_size": 0.1, "mean_absolute_difference_in_changes_between_members_as_percent_of_their_mean_size": 32.6}}}, {"quantity": "shift from free MoF6's Mo bonded to 6 F, in eV", "methods_and_checks": ["Plane-wave PAW DFT in VASP 6.6.1, as the difference of total energies with and without a core hole, corrected on a surface for the hole's periodic images. Each functional takes the same structure, which r²SCAN+rVV10 in our DFT code relaxed, mostly from a learned potential's proposal. Each element's binding energies are tied to one measured line, so the functionals' agreement on their size shows little, and it's their changes between members that test them. The runs have a frozen core, and on our test molecules r²SCAN's 2p shifts of Al, Si, P and S were on average 6 to 7% larger than all-electron PySCF's, by up to 0.6 eV, and some metals' were off by as large a share or more. A small shift whose initial- and final-state parts nearly cancel can be off by a larger one. A member with unlike atoms of an element gives the sort that its note names. Unless the quantity names an element, that atom can be of another element from one member to the next, as the one that binds comes first. Outside metals each face has its own zero, its vacuum level, so a change of binding energy between faces includes that of their potentials, and spectra wouldn't show it as it stands. Members can differ in their site and coverage, and their own records have the known errors."], "members": [{"member": "bare Cu(111)", "note": "3d5/2 of Mo in MoF6, bonded to 6 F; counted from free MoF6's Mo bonded to 6 F; its own record has a doubt; its sort is unchecked against measurements", "r²SCAN": -8.83, "RPBE": -8.24, "PBEsol": -7.84}, {"member": "bare Co(0001)", "note": "3d5/2 of Mo in MoF6, bonded to 6 F; counted from free MoF6's Mo bonded to 6 F; its own record has a doubt; its sort is unchecked against measurements", "r²SCAN": -8.77, "RPBE": -8.14, "PBEsol": -7.73}, {"member": "bare Ru(0001)", "note": "3d5/2 of Mo in MoF6, bonded to 6 F, and to Ru of the surface; counted from free MoF6's Mo bonded to 6 F; its sort is unchecked against measurements", "r²SCAN": -8.22, "RPBE": -7.79, "PBEsol": -7.47}, {"member": "Ru(0001), with a quarter layer of O in hcp hollows (2×2)", "note": "3d5/2 of Mo in MoF6, bonded to 6 F, and to O of the surface; counted from free MoF6's Mo bonded to 6 F; its own record has a doubt; its sort is unchecked against measurements", "r²SCAN": -7.64, "RPBE": -7.28, "PBEsol": -6.98}, {"member": "bare Mo(110)", "note": "3d5/2 of Mo in MoF6, bonded to 6 F; counted from free MoF6's Mo bonded to 6 F; its own record has a doubt; its sort is unchecked against measurements", "r²SCAN": -9.16, "RPBE": -8.56, "PBEsol": -8.23}, {"member": "Mo(110), with half a layer of O in threefold hollows (2×1)", "note": "3d5/2 of Mo in MoF6, bonded to 6 F; counted from free MoF6's Mo bonded to 6 F; its own record has a doubt; its sort is unchecked against measurements", "r²SCAN": -9.17, "RPBE": -8.49, "PBEsol": -8.16}, {"member": "bare W(110)", "note": "3d5/2 of Mo in MoF6, bonded to 6 F; counted from free MoF6's Mo bonded to 6 F; its own record has a doubt; its sort is unchecked against measurements", "r²SCAN": -9.12, "RPBE": -8.58, "PBEsol": -8.28}, {"member": "bare TiN(100)", "note": "3d5/2 of Mo in MoF6, bonded to 6 F, and to N of the surface; counted from free MoF6's Mo bonded to 6 F; its sort is unchecked against measurements", "r²SCAN": -10.85, "RPBE": -10.25, "PBEsol": -9.93}, {"member": "TiN(111), with a full layer of O in the places of the next N, and H on one O in three", "note": "3d5/2 of Mo in MoF6, bonded to 6 F, and to Ti of the surface; counted from free MoF6's Mo bonded to 6 F; its own record has a doubt; its sort is unchecked against measurements", "r²SCAN": -10.7, "RPBE": -9.96, "PBEsol": -9.69}, {"member": "hydroxylated monoclinic HfO₂(-111), with 2.3 terminal OH and 2.3 bridging OH per nm²", "note": "3d5/2 of Mo in MoF6, bonded to 6 F, and to 2 O of the surface; counted from free MoF6's Mo bonded to 6 F; its own record has a doubt; its sort is unchecked against measurements. Its energy was slow to settle, probably as electrons drifted into a level that the hole pulls down, so every functional's value may include some or all of that transfer. Its values, but for PBEsol's, are from a second start, which stops sooner, with less transfer of electrons, and where a transfer is real the first may be the better.", "r²SCAN": -3.99, "HSE06": -4.03, "PBEsol": -3.91}], "agreement": {"margin": 0.1, "all methods": {"on_each_member's_sign": {"agree": 10, "disagree": 0}, "on_each_pair's_order": {"agree": 41, "disagree": 0, "too_close_to_tell": 4}}, "PBEsol against r²SCAN": {"on_each_member's_sign": {"agree": 10, "disagree": 0}, "on_each_pair's_order": {"agree": 41, "disagree": 0, "too_close_to_tell": 4}, "mean_difference": 0.823, "mean_absolute_difference_as_percent_of_the_mean_size": 9.5, "mean_absolute_difference_in_changes_between_members_as_percent_of_their_mean_size": 14.4}, "RPBE against r²SCAN": {"on_each_member's_sign": {"agree": 9, "disagree": 0}, "on_each_pair's_order": {"agree": 32, "disagree": 0, "too_close_to_tell": 4}, "mean_difference": 0.574, "mean_absolute_difference_as_percent_of_the_mean_size": 6.3, "mean_absolute_difference_in_changes_between_members_as_percent_of_their_mean_size": 11.5}}}, {"quantity": "F 1s binding energy from the Fermi level, in eV", "methods_and_checks": ["Plane-wave PAW DFT in VASP 6.6.1, as the difference of total energies with and without a core hole, corrected on a surface for the hole's periodic images. Each functional takes the same structure, which r²SCAN+rVV10 in our DFT code relaxed, mostly from a learned potential's proposal. Each element's binding energies are tied to one measured line, so the functionals' agreement on their size shows little, and it's their changes between members that test them. The runs have a frozen core, and on our test molecules r²SCAN's 2p shifts of Al, Si, P and S were on average 6 to 7% larger than all-electron PySCF's, by up to 0.6 eV, and some metals' were off by as large a share or more. A small shift whose initial- and final-state parts nearly cancel can be off by a larger one. A member with unlike atoms of an element gives the sort that its note names. Unless the quantity names an element, that atom can be of another element from one member to the next, as the one that binds comes first. Outside metals each face has its own zero, its vacuum level, so a change of binding energy between faces includes that of their potentials, and spectra wouldn't show it as it stands. Members can differ in their site and coverage, and their own records have the known errors."], "members": [{"member": "bare Cu(111)", "note": "1s of F in MoF6, bonded to Mo, and to Cu of the surface; its sort is unchecked against measurements", "r²SCAN": 683.86, "RPBE": 683.89, "PBEsol": 684.04}, {"member": "bare Co(0001)", "note": "1s of F in MoF6, bonded to Mo, and to Co of the surface; its own record has a doubt; its sort is unchecked against measurements", "r²SCAN": 683.96, "RPBE": 684.01, "PBEsol": 684.19}, {"member": "bare Ru(0001)", "note": "1s of F in MoF6, bonded to Mo, and to Ru of the surface; the mean of 2 at 683.23 and 3 at 683.95 in r²SCAN; its sort is unchecked against measurements", "r²SCAN": 683.66, "RPBE": 683.66, "PBEsol": 683.8}, {"member": "Ru(0001), with a quarter layer of O in hcp hollows (2×2)", "note": "1s of F in MoF6, bonded to Mo, and to Ru of the surface; its own record has a doubt; its sort is unchecked against measurements", "r²SCAN": 683.42, "RPBE": 683.4, "PBEsol": 683.55}, {"member": "bare Mo(110)", "note": "1s of F in MoF6, bonded to Mo, and to Mo of the surface; the mean of 2 at 684.29 and 2 at 684.96 in r²SCAN; its sort is unchecked against measurements", "r²SCAN": 684.62, "RPBE": 684.56, "PBEsol": 684.7}, {"member": "Mo(110), with half a layer of O in threefold hollows (2×1)", "note": "1s of F in MoF6, bonded to Mo, and to 2 Mo of the surface; its own record has a doubt; its sort is unchecked against measurements", "r²SCAN": 684.61, "RPBE": 684.58, "PBEsol": 684.77}, {"member": "bare W(110)", "note": "1s of F in MoF6, bonded to Mo, and to 2 W of the surface; its own record has a doubt; its sort is unchecked against measurements", "r²SCAN": 684.81, "RPBE": 684.8, "PBEsol": 684.98}, {"member": "bare TiN(100)", "note": "1s of F in MoF6, bonded to Mo, and to Ti of the surface; its sort is unchecked against measurements", "r²SCAN": 684.42, "RPBE": 684.37, "PBEsol": 684.5}, {"member": "TiN(111), with a full layer of O in the places of the next N, and H on one O in three", "note": "1s of F in MoF6, bonded to Mo, and to Ti of the surface; its own record has a doubt; its sort is unchecked against measurements", "r²SCAN": 684.62, "RPBE": 684.62, "PBEsol": 684.83}], "agreement": {"margin": 0.1, "all methods": {"on_each_member's_sign": {"agree": 9, "disagree": 0}, "on_each_pair's_order": {"agree": 32, "disagree": 0, "too_close_to_tell": 4}}, "RPBE against r²SCAN": {"on_each_member's_sign": {"agree": 9, "disagree": 0}, "on_each_pair's_order": {"agree": 32, "disagree": 0, "too_close_to_tell": 4}, "mean_difference": -0.01, "mean_absolute_difference_as_percent_of_the_mean_size": 0.0, "mean_absolute_difference_in_changes_between_members_as_percent_of_their_mean_size": 7.2}, "PBEsol against r²SCAN": {"on_each_member's_sign": {"agree": 9, "disagree": 0}, "on_each_pair's_order": {"agree": 32, "disagree": 0, "too_close_to_tell": 4}, "mean_difference": 0.153, "mean_absolute_difference_as_percent_of_the_mean_size": 0.0, "mean_absolute_difference_in_changes_between_members_as_percent_of_their_mean_size": 10.6}}}, {"quantity": "shift from free MoF6's F bonded to Mo, in eV", "methods_and_checks": ["Plane-wave PAW DFT in VASP 6.6.1, as the difference of total energies with and without a core hole, corrected on a surface for the hole's periodic images. Each functional takes the same structure, which r²SCAN+rVV10 in our DFT code relaxed, mostly from a learned potential's proposal. Each element's binding energies are tied to one measured line, so the functionals' agreement on their size shows little, and it's their changes between members that test them. The runs have a frozen core, and on our test molecules r²SCAN's 2p shifts of Al, Si, P and S were on average 6 to 7% larger than all-electron PySCF's, by up to 0.6 eV, and some metals' were off by as large a share or more. A small shift whose initial- and final-state parts nearly cancel can be off by a larger one. A member with unlike atoms of an element gives the sort that its note names. Unless the quantity names an element, that atom can be of another element from one member to the next, as the one that binds comes first. Outside metals each face has its own zero, its vacuum level, so a change of binding energy between faces includes that of their potentials, and spectra wouldn't show it as it stands. Members can differ in their site and coverage, and their own records have the known errors."], "members": [{"member": "bare Cu(111)", "note": "1s of F in MoF6, bonded to Mo, and to Cu of the surface; counted from free MoF6's F bonded to Mo; its sort is unchecked against measurements", "r²SCAN": -4.43, "RPBE": -4.38, "PBEsol": -4.13}, {"member": "bare Co(0001)", "note": "1s of F in MoF6, bonded to Mo, and to Co of the surface; counted from free MoF6's F bonded to Mo; its own record has a doubt; its sort is unchecked against measurements", "r²SCAN": -4.17, "RPBE": -4.09, "PBEsol": -3.8}, {"member": "bare Ru(0001)", "note": "1s of F in MoF6, bonded to Mo, and to Ru of the surface; the mean of 2 at -4.86 and 3 at -4.14 in r²SCAN; counted from free MoF6's F bonded to Mo; its sort is unchecked against measurements", "r²SCAN": -4.43, "RPBE": -4.35, "PBEsol": -4.12}, {"member": "Ru(0001), with a quarter layer of O in hcp hollows (2×2)", "note": "1s of F in MoF6, bonded to Mo, and to Ru of the surface; counted from free MoF6's F bonded to Mo; its own record has a doubt; its sort is unchecked against measurements", "r²SCAN": -4.52, "RPBE": -4.46, "PBEsol": -4.24}, {"member": "bare Mo(110)", "note": "1s of F in MoF6, bonded to Mo, and to Mo of the surface; the mean of 2 at -4.22 and 2 at -3.55 in r²SCAN; counted from free MoF6's F bonded to Mo; its sort is unchecked against measurements", "r²SCAN": -3.88, "RPBE": -3.88, "PBEsol": -3.66}, {"member": "Mo(110), with half a layer of O in threefold hollows (2×1)", "note": "1s of F in MoF6, bonded to Mo, and to 2 Mo of the surface; counted from free MoF6's F bonded to Mo; its own record has a doubt; its sort is unchecked against measurements", "r²SCAN": -3.44, "RPBE": -3.4, "PBEsol": -3.17}, {"member": "bare W(110)", "note": "1s of F in MoF6, bonded to Mo, and to 2 W of the surface; counted from free MoF6's F bonded to Mo; its own record has a doubt; its sort is unchecked against measurements", "r²SCAN": -3.42, "RPBE": -3.4, "PBEsol": -3.2}, {"member": "bare TiN(100)", "note": "1s of F in MoF6, bonded to Mo, and to Ti of the surface; counted from free MoF6's F bonded to Mo; its sort is unchecked against measurements", "r²SCAN": -6.02, "RPBE": -5.88, "PBEsol": -5.69}, {"member": "TiN(111), with a full layer of O in the places of the next N, and H on one O in three", "note": "1s of F in MoF6, bonded to Mo, and to Ti of the surface; counted from free MoF6's F bonded to Mo; its own record has a doubt; its sort is unchecked against measurements", "r²SCAN": -5.04, "RPBE": -4.91, "PBEsol": -4.71}, {"member": "hydroxylated α-Al₂O₃(0001), with 15.3 bridging OH per nm²", "note": "1s of F in MoF6, bonded to Mo; the mean of 5 at -4.31 and 1 at -3.78 in r²SCAN; counted from free MoF6's F bonded to Mo; its own record has a doubt; its sort is unchecked against measurements. At least one line's energy was slow to settle, probably as electrons drifted into a level that the hole pulls down, so every functional's value may include some or all of that transfer. At least one line's values, but for PBEsol's, are from a second start, which stops sooner, with less transfer of electrons, and where a transfer is real the first may be the better.", "r²SCAN": -4.22, "HSE06": -4.18, "PBEsol": -4.23}, {"member": "hydroxylated monoclinic HfO₂(-111), with 2.3 terminal OH and 2.3 bridging OH per nm²", "note": "1s of F in MoF6, bonded to Mo, and to Hf of the surface; counted from free MoF6's F bonded to Mo; its own record has a doubt; its sort is unchecked against measurements", "r²SCAN": -3.15, "HSE06": -3.2, "PBEsol": -3.11}], "agreement": {"margin": 0.1, "all methods": {"on_each_member's_sign": {"agree": 11, "disagree": 0}, "on_each_pair's_order": {"agree": 45, "disagree": 1, "too_close_to_tell": 9}}, "PBEsol against r²SCAN": {"on_each_member's_sign": {"agree": 11, "disagree": 0}, "on_each_pair's_order": {"agree": 45, "disagree": 1, "too_close_to_tell": 9}, "mean_difference": 0.242, "mean_absolute_difference_as_percent_of_the_mean_size": 5.7, "mean_absolute_difference_in_changes_between_members_as_percent_of_their_mean_size": 14.2}, "RPBE against r²SCAN": {"on_each_member's_sign": {"agree": 9, "disagree": 0}, "on_each_pair's_order": {"agree": 32, "disagree": 0, "too_close_to_tell": 4}, "mean_difference": 0.0667, "mean_absolute_difference_as_percent_of_the_mean_size": 1.5, "mean_absolute_difference_in_changes_between_members_as_percent_of_their_mean_size": 6.0}, "HSE06 against r²SCAN": {"on_each_member's_sign": {"agree": 2, "disagree": 0}, "on_each_pair's_order": {"agree": 1, "disagree": 0}, "mean_difference": -0.005, "mean_absolute_difference_as_percent_of_the_mean_size": 1.2, "mean_absolute_difference_in_changes_between_members_as_percent_of_their_mean_size": 8.4}}}, {"quantity": "shift from the substrate's own line, of a surface atom that the species has changed, in eV", "methods_and_checks": ["Plane-wave PAW DFT in VASP 6.6.1, as the difference of total energies with and without a core hole, corrected on a surface for the hole's periodic images. Each functional takes the same structure, which r²SCAN+rVV10 in our DFT code relaxed, mostly from a learned potential's proposal. Each element's binding energies are tied to one measured line, so the functionals' agreement on their size shows little, and it's their changes between members that test them. The runs have a frozen core, and on our test molecules r²SCAN's 2p shifts of Al, Si, P and S were on average 6 to 7% larger than all-electron PySCF's, by up to 0.6 eV, and some metals' were off by as large a share or more. A small shift whose initial- and final-state parts nearly cancel can be off by a larger one. A member with unlike atoms of an element gives the sort that its note names. Unless the quantity names an element, that atom can be of another element from one member to the next, as the one that binds comes first. Outside metals each face has its own zero, its vacuum level, so a change of binding energy between faces includes that of their potentials, and spectra wouldn't show it as it stands. Members can differ in their site and coverage, and their own records have the known errors."], "members": [{"member": "bare Cu(111)", "note": "2p3/2 of surface Cu bonded to 9 Cu, and to F of the species; its sort is unchecked against measurements", "r²SCAN": -0.37, "RPBE": -0.38, "PBEsol": -0.37}, {"member": "bare Co(0001)", "note": "2p3/2 of surface Co bonded to 9 Co, and to F of the species; its own record has a doubt; its sort is unchecked against measurements", "r²SCAN": -0.15, "RPBE": -0.18, "PBEsol": -0.17}, {"member": "bare Ru(0001)", "note": "3d5/2 of surface Ru bonded to 9 Ru, and to F and Mo of the species; its sort is unchecked against measurements", "r²SCAN": -0.04, "RPBE": -0.04, "PBEsol": -0.04}, {"member": "Ru(0001), with a quarter layer of O in hcp hollows (2×2)", "note": "3d5/2 of surface Ru bonded to 9 Ru, and to F of the species; its own record has a doubt; its sort is unchecked against measurements", "r²SCAN": -0.28, "RPBE": -0.26, "PBEsol": -0.23}, {"member": "bare Mo(110)", "note": "3d5/2 of surface Mo bonded to 10 Mo, and to F of the species; its sort is unchecked against measurements", "r²SCAN": -0.09, "RPBE": -0.1, "PBEsol": -0.08}, {"member": "Mo(110), with half a layer of O in threefold hollows (2×1)", "note": "3d5/2 of surface Mo bonded to O and 10 Mo, and to F of the species; its own record has a doubt; its sort is unchecked against measurements", "r²SCAN": 0.26, "RPBE": 0.21, "PBEsol": 0.22}, {"member": "bare W(110)", "note": "4f7/2 of surface W bonded to 10 W, and to F of the species; its own record has a doubt; its sort is unchecked against measurements", "r²SCAN": 0.05, "RPBE": 0.04, "PBEsol": 0.06}, {"member": "bare TiN(100)", "note": "2p3/2 of surface Ti bonded to 5 N, and to F of the species; its sort is unchecked against measurements", "r²SCAN": 0.24, "RPBE": 0.2, "PBEsol": 0.19}, {"member": "hydroxylated α-Al₂O₃(0001), with 15.3 bridging OH per nm²", "note": "1s of surface O bonded to H and Al, and to Mo of the species; its own record has a doubt; its sort is unchecked against measurements. Its energy was slow to settle, probably as electrons drifted into a level that the hole pulls down, so every functional's value may include some or all of that transfer. Its values, but for PBEsol's, are from a second start, which stops sooner, with less transfer of electrons, and where a transfer is real the first may be the better.", "HSE06": 2.24, "PBEsol": 1.95}, {"member": "hydroxylated monoclinic HfO₂(-111), with 2.3 terminal OH and 2.3 bridging OH per nm²", "note": "4f7/2 of surface Hf bonded to 6 O, and to F of the species; its own record has a doubt; its sort is unchecked against measurements", "r²SCAN": 0.27, "HSE06": 0.3, "PBEsol": 0.25}]}, {"quantity": "F 1s binding energy from the clean face's vacuum level, in eV", "methods_and_checks": ["Plane-wave PAW DFT in VASP 6.6.1, as the difference of total energies with and without a core hole, corrected on a surface for the hole's periodic images. Each functional takes the same structure, which r²SCAN+rVV10 in our DFT code relaxed, mostly from a learned potential's proposal. Each element's binding energies are tied to one measured line, so the functionals' agreement on their size shows little, and it's their changes between members that test them. The runs have a frozen core, and on our test molecules r²SCAN's 2p shifts of Al, Si, P and S were on average 6 to 7% larger than all-electron PySCF's, by up to 0.6 eV, and some metals' were off by as large a share or more. A small shift whose initial- and final-state parts nearly cancel can be off by a larger one. A member with unlike atoms of an element gives the sort that its note names. Unless the quantity names an element, that atom can be of another element from one member to the next, as the one that binds comes first. Outside metals each face has its own zero, its vacuum level, so a change of binding energy between faces includes that of their potentials, and spectra wouldn't show it as it stands. Members can differ in their site and coverage, and their own records have the known errors."], "members": [{"member": "hydroxylated α-Al₂O₃(0001), with 15.3 bridging OH per nm²", "note": "1s of F in MoF6, bonded to Mo; the mean of 5 at 688.84 and 1 at 689.37 in r²SCAN; its own record has a doubt; its sort is unchecked against measurements. At least one line's energy was slow to settle, probably as electrons drifted into a level that the hole pulls down, so every functional's value may include some or all of that transfer. At least one line's values, but for PBEsol's, are from a second start, which stops sooner, with less transfer of electrons, and where a transfer is real the first may be the better.", "r²SCAN": 688.92, "HSE06": 689.03, "PBEsol": 688.87}, {"member": "hydroxylated monoclinic HfO₂(-111), with 2.3 terminal OH and 2.3 bridging OH per nm²", "note": "1s of F in MoF6, bonded to Mo, and to Hf of the surface; its own record has a doubt; its sort is unchecked against measurements", "r²SCAN": 690.0, "HSE06": 690.01, "PBEsol": 689.99}], "agreement": {"margin": 0.1, "all methods": {"on_each_member's_sign": {"agree": 2, "disagree": 0}, "on_each_pair's_order": {"agree": 1, "disagree": 0}}, "HSE06 against r²SCAN": {"on_each_member's_sign": {"agree": 2, "disagree": 0}, "on_each_pair's_order": {"agree": 1, "disagree": 0}, "mean_difference": 0.06, "mean_absolute_difference_as_percent_of_the_mean_size": 0.0, "mean_absolute_difference_in_changes_between_members_as_percent_of_their_mean_size": 9.3}, "PBEsol against r²SCAN": {"on_each_member's_sign": {"agree": 2, "disagree": 0}, "on_each_pair's_order": {"agree": 1, "disagree": 0}, "mean_difference": -0.03, "mean_absolute_difference_as_percent_of_the_mean_size": 0.0, "mean_absolute_difference_in_changes_between_members_as_percent_of_their_mean_size": 3.7}}}]}